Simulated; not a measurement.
{"formula": "NaAs", "space_group": "P2_12_12_1", "property": "large polarons", "method": {"name": "r²SCAN, by Fröhlich's model and Feynman's solution of it, from the band masses, the Born charges and the vibrations at Γ", "program": "dft", "known_error": "In our tests on six simple semiconductors and halides, the electrons' coupling lay within 20% of the value that follows from measurements in five (listed by Devreese, arXiv:cond-mat/0004497) and was half of it in CuCl (whose measured phonon we took from memory), and holes, edges of d or f bands and compounds of Pb, Bi or Po weren't tested."}, "notes": ["Spin–orbit coupling is left out. Where an edge is made of the levels of As, other than s levels, it can change that carrier's mass severalfold, and the other values change with the mass.", "Masses are in electron masses, at the polar phonons' energy from each band edge, and α is the Fröhlich coupling. The model leaves out short-range forces, which can trap a carrier whatever its α.", "Here k is in the reciprocal vectors of the cell that is given."], "caution": "Some of these results are doubtful; see the notes after them.", "structure": {"cell": {"a": 5.906, "b": 6.24, "c": 10.468}, "sites": [["Na", "4a", 0.1133, 0.1003, 0.4225], ["Na", "4a", 0.1534, 0.3386, 0.7937], ["As", "4a", 0.1153, 0.5379, 0.5392], ["As", "4a", 0.1536, 0.1699, 0.1268]], "relaxed_in": "r²SCAN", "starting_structure": "a calculated one from the Materials Project"}, "values": {"electron_frohlich_coupling": 0.91, "electron_polaron_binding_meV": 15, "electron_polaron_mass_m_e": 0.41, "hole_frohlich_coupling": 1.2, "hole_polaron_binding_meV": 20, "hole_polaron_mass_m_e": 0.86, "mean_longitudinal_polar_phonon_meV": 17}, "ground_state": {"method": "r²SCAN", "program": "dft", "energy_above_hull_meV_per_atom": 0, "magnetic_order": "none"}, "notes_on_the_results": {"notes": ["ε∞ is 8.39 and ε₀ is 13.9, and 1/ε∞ − 1/ε₀, as a mean over directions, is 0.0482. The longitudinal polar modes that screen most lie between 8 and 25 meV. One mean stands for them only roughly.", "Electrons, at Γ: the conductivity mass is 0.34, and α uses ⟨√m⟩² = 0.38. Summed over the polar modes, α is 0.91, and with a mean phonon of 17 meV the length √(ħ/2mω) is 24.5 Å. The polaron is bound by 15.4 meV, and its mass is 0.41. By direction and band, the masses run from about 0.19 to 0.82 or more, so one mass stands for them only roughly.", "Holes, at a point near k = (0, 0.2, 0): the conductivity mass is 0.70, and α uses ⟨√m⟩² = 0.70. Summed over the polar modes, α is 1.20, and with a mean phonon of 17 meV the length √(ħ/2mω) is 18.0 Å. The polaron is bound by 20.4 meV, and its mass is 0.86.", "With so narrow a calculated gap, ε∞ and a light band's mass can be far off, and the polarons' values with them.", "The remaining notes are on the crystal's structure and ground state.", "At its size, the gap in r²SCAN is typically 20 to 40% too narrow, by our tests, and can be under half the real one."]}, "run_times": {"this_property": ["r²SCAN DFPT Γ-point phonons, permittivity and Born charges with their ground state (16 atoms, 72 k-points, further k-points of its own for the field's response): 2.8 min on 16 vCPUs (Intel Xeon).", "r²SCAN single point with band energies, 2 runs (16 atoms, 72 k-points): 29 s (bands at 98 k-points) and 33 s (bands at 56 k-points) on 16 vCPUs (Intel Xeon).", "Together these used 61 vCPU-minutes."]}}